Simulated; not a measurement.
{"formula": "C18H10F6", "space_group": "P-1", "property": "relaxed structure and formation energy", "method": {"name": "r²SCAN+rVV10", "program": "dft", "known_error": "On molecular and organic crystals with hydrogen in our tests, none with a Hubbard U, it put 14 formation energies 0.1 eV per atom below their measured enthalpies, and made volumes 5% too small, on average. Its competing phases and elements may have used any of our builds. Put on one zero, their energies agreed within 0.13 meV per atom in nine of ten, but about one magnetic run in fifty ended in another state."}, "notes": ["A learned potential took the relaxation's first steps, and DFT finished it. No distortion of lower symmetry was looked for, except any that an order of spins or orbitals brings, so the crystal may be unstable against one.", "The hull is built from a list of measured and predicted phases of these elements, in the same method. Most of those were relaxed by a learned potential and then loosely by DFT, which in a few left the potential's cell as it was.", "The formation energy leaves out zero-point energy, which matters with so much hydrogen.", "The cohesive energy is relative to free atoms, and not to free molecules.", "An organic compound can lie far above the hull and still keep, since its bonds change only over high barriers.", "The groups are judged by their atoms' distances, and leave out bonds to metals.", "A label such as C1 counts that element's sites, in the structure's order.", "The formation energy is relative to graphite, H₂ molecules and F₂ molecules.", "Our list of phases has no other structure of this formula, so none was compared."], "caution": "Some of these results are doubtful; see the notes after them.", "values": {"formation_energy_eV_per_atom": -0.339, "energy_above_hull_meV_per_atom": 291, "cohesive_energy_eV_per_atom": 5.26, "band_gap_eV": 1.44, "gap_is_direct": true, "least_direct_gap_eV": 1.44, "density_g_per_cm3": 1.7, "volume_Å3_per_atom": 9.79, "magnetic_order": "none", "covalent_groups_of_non_metals_per_formula_unit": {"C18H10F6": 1}, "dimensions_of_bonding": 0, "is_polar": false, "nearest_neighbours_Å": {"C–H": 1.08, "C–F": 1.34, "C–C": 1.36}, "neighbours": {"C1, C4, C7, C8 and C9": "1 H at 1.08 to 1.09 Å and 2 C at 1.36 to 1.44 Å (C–C–C 117 to 128°)", "C2": "3 C (1 at 1.40, 1 at 1.41 and 1 at 1.44 Å)", "C3, C5 and C6": "1 F at 1.34 to 1.35 Å and 2 C at 1.38 to 1.41 Å", "H1, H2, H3, H4 and H5": "1 C at 1.08 to 1.09 Å", "F1, F2 and F3": "1 C at 1.34 to 1.35 Å"}, "lowest_mixture_of_other_formulas": [{"formula": "C", "share_of_atoms": 0.5}, {"formula": "HF", "space_group": "Cmc2_1", "share_of_atoms": 0.353, "formation_energy_eV_per_atom": -1.678, "structure_is_from": "our own calculations"}, {"formula": "CH4", "space_group": "I-43m", "share_of_atoms": 0.147, "formation_energy_eV_per_atom": -0.258, "structure_is_from": "the Materials Project"}], "energy_above_that_mixture_meV_per_atom": 291}, "measured": ["Measured at 183 K: a = 6.982 Å, b = 7.217 Å, c = 7.334 Å, α = 88.90°, β = 79.88° and γ = 77.54° (Sonoda et al., The journal of physical chemistry. A, 2007; COD 1505113). The relaxed volume is 6.3% smaller. In the measured cell, the relaxed fractional coordinates put every atom but H within 0.09 Å of its measured place, and every H within 0.19 Å. A measured place of H is often rough, above all where it was found with X-rays, which hardly see H and put it too near the atom that it is bonded to.", "Measured: volume 10.45 Å³/atom (183 K, diffraction)."], "structure": {"cell": {"a": 6.863, "b": 6.958, "c": 7.226, "alpha": 87.67, "beta": 79.6, "gamma": 78.7}, "sites": [["C", "2i", 0.0207, 0.3215, 0.2956], ["C", "2i", 0.0241, 0.2357, 0.9674], ["C", "2i", 0.1197, 0.2524, 0.1204], ["C", "2i", 0.1208, 0.1563, 0.785], ["C", "2i", 0.1866, 0.7019, 0.9921], ["C", "2i", 0.1869, 0.6207, 0.6799], ["C", "2i", 0.2956, 0.6294, 0.8218], ["C", "2i", 0.3215, 0.1106, 0.7153], ["C", "2i", 0.3997, 0.023, 0.5359], ["H", "2i", 0.0174, 0.1291, 0.696], ["H", "2i", 0.104, 0.3317, 0.4072], ["H", "2i", 0.2932, 0.9892, 0.4529], ["H", "2i", 0.431, 0.1391, 0.7963], ["H", "2i", 0.4579, 0.5846, 0.7997], ["F", "2i", 0.2865, 0.5544, 0.5103], ["F", "2i", 0.2899, 0.7146, 0.1314], ["F", "2i", 0.3213, 0.195, 0.0985]], "relaxed_in": "r²SCAN+rVV10", "before_relaxation": {"source": "a measured one from the Crystallography Open Database", "space_group": "P-1", "cell": {"a": 6.982, "b": 7.217, "c": 7.334, "alpha": 88.9, "beta": 79.88, "gamma": 77.54}, "sites": [["C", "2i", 0.0216, 0.3238, 0.2882], ["C", "2i", 0.0264, 0.2322, 0.9658], ["C", "2i", 0.1195, 0.2522, 0.1156], ["C", "2i", 0.1249, 0.1504, 0.7842], ["C", "2i", 0.1807, 0.7054, 0.994], ["C", "2i", 0.1826, 0.6192, 0.6879], ["C", "2i", 0.2891, 0.6315, 0.8261], ["C", "2i", 0.3207, 0.1082, 0.7155], ["C", "2i", 0.402, 0.0208, 0.5359], ["H", "2i", 0.0399, 0.1236, 0.7048], ["H", "2i", 0.0919, 0.3332, 0.3861], ["H", "2i", 0.3121, 0.9905, 0.4636], ["H", "2i", 0.4099, 0.1376, 0.789], ["H", "2i", 0.4301, 0.5912, 0.8069], ["F", "2i", 0.2818, 0.5494, 0.5202], ["F", "2i", 0.2829, 0.7195, 0.1315], ["F", "2i", 0.3196, 0.1958, 0.094]]}}, "notes_on_the_results": {"notes": ["Its volume ends 6% smaller than in the measured structure from which it began. The calculation leaves out thermal and zero-point expansion.", "The strongest bonds, judged by their lengths, form separate C₁₈H₁₀F₆ groups, and the shortest contact between those is H–F at 2.39 Å. Between atoms other than H it is F–F at 2.86 Å.", "No moments survive from a start with parallel spins.", "The band gap is direct, at the zone-boundary point k = (0, 0.5, 0.5). Here k is in the reciprocal axes of the conventional cell.", "In our tests on crystals of molecules, so narrow a gap in r²SCAN+rVV10 was typically 25 to 40% narrower than HSE06's, which may itself be too narrow."]}, "run_times": {"relaxation_and_ground_state": ["The learned potential PET-MAD, first guess at the structure, which DFT may not use (34 atoms): 17 s on 4 vCPUs (Intel Xeon).", "r²SCAN+rVV10 single point (34 atoms, 36 k-points, spin-polarised): 11 s on 16 vCPUs (AMD EPYC).", "r²SCAN+rVV10 relaxation, 3 runs (34 atoms): from 7 s (36 k-points, 2 steps) to 20 s (36 k-points, 15 steps) on 16 vCPUs (AMD EPYC), summing to 43 s.", "r²SCAN+rVV10 single point with band energies, 4 runs (34 atoms, 36 k-points): from 7 s (bands at 15 k-points) to 14 s (bands at 140 k-points) on 16 vCPUs (AMD EPYC), summing to 39 s.", "Together these used 26 vCPU-minutes."]}}